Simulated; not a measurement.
{"material": "amorphous B₂O₃ on Ge", "family": "amorphous insulators on silicon, germanium and other cubic channels", "design": {"channel": "Ge", "host": "B", "guest": null, "share": 0.1, "nitrogen": 0}, "what": "band alignment of amorphous B₂O₃ and Ge(001), as the mean of 10 stacks", "method": "A stack is periodic, with two abrupt interfaces on Ge(001), and has no native oxide, interlayer, hydrogen or fixed charge. The insulator has just enough extra anions to take the electrons of the faces' cut bonds. The insulator was melted and quenched between the faces by the learned potential PET-MAD, with every mass set to 25 u, under restraints that keep the channel whole, its back bonds free of anions, the anions apart and the film unpolarised. Then r²SCAN relaxed it for up to about eight steps at one k-point, with the channel's inner planes held, and lined up the two sides by the potentials at their atoms. The insulator's edges are medians over 6 cells of the glass alone, which PET-MAD quenched and r²SCAN relaxed. They are from PBE0 with 1/ε∞ of exact exchange, in one snapshot of PET-MAD's zero-point and 300 K vibrations. The channel's edges are HSE06's at r²SCAN's lattice, with the valence edge raised as spin–orbit coupling raises r²SCAN's. The code is our DFT code, but for the channel's lattice and spin–orbit shift and the glass's ε∞, which are VASP's. The optical permittivity is from r²SCAN in VASP.", "check_against_measurements": {"summary": "This method failed its check, against internal photoemission from one group on 12 channels and photoemission from seven groups on silicon. Between channels, a change in the insulator's conduction edge over the channel's valence edge was 0.68 eV off (root mean square), where 0.5 was allowed and predicting no change gives 0.70. A change of insulator was 0.69 eV off for electrons, against 0.64, and 0.87 for holes, against 0.92. Without silica, both were about twice as far off as predicting no change. Against internal photoemission, the conduction edges of insulators other than silica lay 0.5 eV too low on silicon, on average, and 0.5 eV too high on germanium. Barriers for holes were 0.7 eV too high on average, and Al₂O₃'s and HfO₂'s on silicon 0.9 to 2.3 eV too high. Nine of the alloy channels weren't compared, SiGe among them. The channel's gap, which the barrier for electrons subtracts, is unchecked, as are the density, the permittivity and the bonds.", "properties": {}}, "caveats": ["The potential feels no long-range field, and it sets where the ions near the interface end up, and so the interface's dipole. Melting eight pairs again in r²SCAN moved their mean barriers by up to 0.7 eV, and the standard errors leave that out.", "A stack has a gap if r²SCAN gives it over 0.3 eV at its one k-point. The others are averaged in, and the mean is unsound if they are the majority.", "By our own rule, a cell is partly crystallised if its cations' strongest Bragg peak is over half a perfect crystal's. Glassy ones have 0.15 to 0.4 of it, and some lie between.", "The hybrid's gaps of these glasses can miss those of real films by about 2 eV either way. Silica's is 9.9 eV against a measured 8.9 (Afanas'ev and Stesmans, 2000)."], "percent_of_stacks_with_a_gap": 80.0, "channel_gap_ev": 0.618, "values": {"electron_barrier_ev": 5.147, "hole_barrier_ev": 4.619, "insulator_gap_ev": 10.384, "density_g_cm3": 1.553, "optical_permittivity": 1.93}, "standard_errors_of_sampling": {"electron_barrier_ev": 0.266, "hole_barrier_ev": 0.294, "insulator_gap_ev": 0.211, "density_g_cm3": 0.052, "optical_permittivity": 0.038}, "standard_deviation_between_stacks_ev": 0.802, "with_the_glass_edges_from": {"r2scan": {"electron_barrier_ev": 4.052, "hole_barrier_ev": 1.93}, "hse06": {"electron_barrier_ev": 4.172, "hole_barrier_ev": 2.836}, "dielectric_dependent_pbe0_at_rest": {"electron_barrier_ev": 5.266, "hole_barrier_ev": 5.032}}, "partly_crystallised_but_counted_with_the_rest": {"stacks": "0 of 10", "cells_of_the_glass": "0 of 6"}, "definitions": "The barrier for holes is the channel's valence edge less the insulator's, and that for electrons is the insulator's conduction edge less the channel's. By our own rule, the glass's valence edge passes over one filled level for every 20 anions, which in oxides usually puts it 0.2 to 0.7 eV under the highest, and with nitrogen can put it further. Its conduction edge passes over up to as many empty levels that are spread over fewer than ten atoms.", "run_times": ["r²SCAN and HSE06 on the channel's crystal in our DFT code (8 atoms): 44 s on 16 vCPUs (Intel Xeon).", "melt, quench and vibrations of the glass with PET-MAD, 6 runs (130 atoms): 1,594 to 1,760 s each on 4 vCPUs (Intel Xeon).", "r²SCAN relaxation of the glass in our DFT code, 6 runs (130 atoms): 505 to 1,236 s each on 16 vCPUs (AMD EPYC, Intel Xeon).", "levels of the glass in our DFT code, once with HSE06 and twice with dielectric-dependent PBE0, 6 runs (130 atoms): 222 to 370 s each on 16 vCPUs (AMD EPYC, Intel Xeon).", "melt and quench of the insulator on the channel with PET-MAD, 10 runs (264 atoms): 1,296 to 1,881 s each on 16 vCPUs (AMD EPYC).", "r²SCAN relaxation of the stack in our DFT code, 10 runs (264 atoms): 231 to 494 s each on 16 vCPUs (AMD EPYC, Intel Xeon)."]}